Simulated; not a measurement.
{"formula": "CaPd2As2", "space_group": "I4/mmm", "property": "surface energy and work function", "of": {"face": "(1 0 1)", "termination": "half a plane of Ca, with Pd at 0.99 Å beneath it as cut"}, "method": {"name": "r²SCAN on a slab", "program": "dft", "known_error": "In our r²SCAN tests, work functions were 0.2 eV too low on average and up to 0.7 (37 faces of 16 crystals), and five elements' mean surface energies within 21% of measurement; compounds' are untested."}, "notes": ["The surface stress is rough: in our test on one face of a metal, it went from 0.8 to 1.9 N/m with the mesh and the thickness.", "The cut leaves half of one plane on each side, and a face that ends in a whole plane can have very different values.", "The cut breaks 16.8 Ca–As (3.28 Å), 8.4 Pd–As (2.53 Å) and 8.4 Pd–Pd (3.04 Å) bonds per nm², for the two new faces together.", "The slab is bare and stoichiometric. A learned potential (PET-OMat) chose its cut and starting positions, from which r²SCAN relaxed it, with its middle held. A reconstruction may have been missed, and no other thickness was tried."], "structure": {"cell": {"a": 4.298, "c": 10.241}, "sites": [["Ca", "2a", 0, 0, 0], ["Pd", "4d", 0, 0.5, 0.25], ["As", "4e", 0, 0, 0.3804]], "relaxed_in": "r²SCAN", "starting_structure": "a calculated one from the Materials Project", "slab": {"atoms": 40, "thickness_A": 15.9, "surface_cell": {"a": 5.95, "b": 8.51, "gamma": 109.6}}}, "values": {"surface_energy_J_per_m2": 0.81, "work_function_eV": 2.92, "tensile_surface_stress_averaged_over_directions_N_per_m": 0.6, "outer_atoms_move_out_from_slab_middle_A": {"Ca": -0.44}}, "ground_state": {"method": "r²SCAN", "program": "dft", "energy_above_hull_meV_per_atom": 15, "magnetic_order": "none"}, "notes_on_the_results": {"notes": ["Another cut of this face gives 0.83 J/m², as the mean of its two sides."]}, "run_times": {"this_property": ["The learned potential PET-OMat, first guess at the structure, which DFT may not use (5 atoms): 8 s on 4 vCPUs (Intel Xeon).", "The learned potential PET-OMat, screening and relaxations of candidate slabs, 3 runs (at most 112 atoms): from 55 s (1 face) to 3.0 min (13 faces) on 16 vCPUs, summing to 4.9 min.", "r²SCAN relaxation in a fixed cell (30 atoms, 45 k-points, cell with vacuum, 7 steps): 66 s on 16 vCPUs (AMD EPYC).", "r²SCAN single point (30 atoms, 91 k-points, cell with vacuum): 49 s on 16 vCPUs (AMD EPYC).", "r²SCAN single point (5 atoms, 2,275 k-points): 55 s on 4 vCPUs (AMD EPYC 9R45).", "r²SCAN relaxation in a fixed cell, 4 runs (cell with vacuum): from 30 s (15 atoms, 81 k-points, 5 steps) to 1.8 min (40 atoms, 35 k-points, 5 steps) on 16 vCPUs (AMD EPYC), summing to 4.2 min.", "r²SCAN single point, 3 runs: from 19 s (5 atoms, 13×13×13 k-mesh) to 62 s (15 atoms, 169 k-points, cell with vacuum) on 4 vCPUs (AMD EPYC), summing to 2.3 min.", "r²SCAN single point, 5 runs: from 30 s (10 atoms, 1,183 k-points) to 1.7 min (40 atoms, 70 k-points, cell with vacuum) on 16 vCPUs (AMD EPYC), summing to 4.9 min.", "Together these used 4.5 vCPU-hours.", "These runs were for 5 cuts of its faces together."]}}